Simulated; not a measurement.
{"formula": "Nb5Ga", "space_group": "Cmmm", "property": "surface energy and work function", "of": {"face": "(1 1 0)", "terminations": ["Ga, with Nb at 0.72 Å beneath it as cut", "Nb, with Nb at 0.73 Å and Nb at 1.41 Å beneath it as cut"]}, "method": {"name": "r²SCAN on a slab", "program": "dft", "known_error": "In our r²SCAN tests, work functions were 0.2 eV too low on average and up to 0.7 (37 faces of 16 crystals), and five elements' mean surface energies within 21% of measurement; compounds' are untested."}, "notes": ["The surface stress is rough: in our test on one face of a metal, it went from 0.8 to 1.9 N/m with the mesh and the thickness.", "The cut breaks 32.4 Nb–Nb (2.82 to 3.32 Å) and 24.3 Nb–Ga (2.82 to 3.12 Å) bonds per nm², for the two new faces together.", "The slab's two sides differ, so its energy and stress are their means, and any pair of numbers is in the order of the terminations.", "The slab is bare and stoichiometric. A learned potential (PET-OMat) chose its cut and starting positions, from which r²SCAN relaxed it, with its middle held. A reconstruction may have been missed, and no other thickness was tried."], "structure": {"cell": {"a": 4.469, "b": 13.619, "c": 3.446}, "sites": [["Nb", "2a", 0, 0, 0], ["Nb", "4i", 0, 0.3315, 0], ["Nb", "4j", 0, 0.1601, 0.5], ["Ga", "2c", 0.5, 0, 0.5]], "relaxed_in": "r²SCAN", "starting_structure": "a calculated one from the Alexandria database", "slab": {"atoms": 24, "thickness_A": 17.0, "surface_cell": {"a": 3.45, "b": 7.17, "gamma": 90.0}}}, "values": {"mean_surface_energy_J_per_m2": 2.33, "work_function_eV": [4.44, 3.99], "mean_tensile_surface_stress_averaged_over_directions_N_per_m": 2.6, "outer_atoms_move_out_from_slab_middle_A": [{"Ga": -0.24}, {"Nb": -0.21}]}, "ground_state": {"method": "r²SCAN", "program": "dft", "energy_above_hull_meV_per_atom": 38, "magnetic_order": "none"}, "notes_on_the_results": {"notes": ["Another cut of this face gives 2.31 J/m²."]}, "run_times": {"this_property": ["The learned potential PET-OMat, first guess at the structure, which DFT may not use (6 atoms): 8 s on 4 vCPUs (Intel Xeon).", "The learned potential PET-OMat, screening and relaxations of candidate slabs, 3 runs (at most 112 atoms): from 53 s (1 face) to 3.6 min (13 faces) on 16 vCPUs (AMD EPYC), summing to 5.9 min.", "r²SCAN relaxation in a fixed cell (12 atoms, 99 k-points, cell with vacuum, 5 steps): 48 s on 4 vCPUs (Intel Xeon 6975P-C).", "r²SCAN relaxation in a fixed cell, 3 runs (cell with vacuum, 6 steps): from 41 s (48 atoms, 33 k-points) to 3.2 min (30 atoms, 81 k-points) on 16 vCPUs, summing to 5.0 min.", "r²SCAN single point, 4 runs: from 23 s (6 atoms, 2,080 k-points) to 8.6 min (48 atoms, 64 k-points, cell with vacuum) on 4 vCPUs, summing to 11 min.", "r²SCAN single point, 4 runs: from 8 s (6 atoms, 2,048 k-points) to 2.6 min (30 atoms, 104 k-points, cell with vacuum) on 16 vCPUs, summing to 4.5 min.", "Together these used 4.9 vCPU-hours.", "These runs were for 4 cuts of its faces together."]}}